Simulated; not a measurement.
{"formula": "NbFe2Pt9", "space_group": "P4/mmm", "property": "relaxed structure and formation energy", "method": {"name": "r²SCAN", "program": "our DFT code", "known_error": "On magnetic metals in our tests, it missed measured formation enthalpies by 0.08 eV per atom and volumes by 2% on average. Its competing phases and elements may have used any of our builds. Put on one zero, their energies agreed within 0.13 meV per atom in nine of ten, but about one magnetic run in fifty ended in another state."}, "notes": ["A learned potential took the relaxation's first steps, and DFT finished it. No distortion of lower symmetry was looked for, except any that an order of spins or orbitals brings, so the crystal may be unstable against one.", "The values with spin–orbit coupling rest on a further run, with no atom moved and the spins started along c. All the others leave it out. In our tests on six compounds, our DFT code and VASP differed by 0.01 eV per atom on average in the coupling's effect on the formation energy.", "The hull is built from a list of measured and predicted phases of these elements, in the same method. Most of those were relaxed by a learned potential and then loosely by DFT, which in a few left the potential's cell as it was.", "In our tests the cohesive energies of 22 transition metals missed by 0.4 eV per atom on average, and a compound carries its elements' errors in proportion.", "The states at the Fermi level are averaged over about 0.1 eV.", "A label such as Pt1 counts that element's sites, in the structure's order.", "The formation energy is relative to bcc Nb, ferromagnetic bcc Fe and fcc Pt.", "Our list of phases has no other structure of this formula, so none was compared.", "r²SCAN puts the magnetic metals Cr, Fe and Co too low in energy beside many of their compounds, so one that has been made can seem unstable, most of all where that element is among its competing phases. In our tests, the formation energies of CoSb, Co₂P, Zr₂Co, HfCo₂, FeGe, FeSi and Cr₃Si lay about 0.1 to 0.2 eV per atom above measured ones, but those of Pt's alloys with Cr or Fe (CrPt₃, FePt, FePt₃ and Fe₃Pt) lay about as far below.", "r²SCAN can give a metal moments that are too large, or that the real one lacks, and can choose the wrong order."], "values": {"formation_energy_eV_per_atom": -0.446, "energy_above_hull_meV_per_atom": 0, "cohesive_energy_eV_per_atom": 6.02, "band_gap_eV": 0.0, "states_at_fermi_level_per_eV_per_atom": 0.52, "unenhanced_sommerfeld_coefficient_mJ_per_K2_per_mol_of_atoms": 1.21, "density_g_per_cm3": 18.07, "volume_Å3_per_atom": 15.01, "magnetic_order": "antiferromagnetic", "kind_of_order_is_decided_in_this_method": true, "net_moment_μB_per_formula_unit": 0.0, "formation_energy_with_spin_orbit_eV_per_atom": -0.426, "band_gap_with_spin_orbit_eV": 0.0, "states_at_fermi_level_with_spin_orbit_per_eV_per_atom": 0.5, "dimensions_of_bonding": 3, "is_polar": false, "nearest_neighbours_Å": {"Fe–Pt": 2.7, "Pt–Pt": 2.76, "Nb–Pt": 2.77}, "neighbours": {"Nb": "12 Pt at 2.77 Å [cuboctahedron]", "Fe": "12 Pt (4 at 2.70, 4 at 2.77 and 4 at 2.83 Å) [cuboctahedron]", "Pt1": "4 Nb at 2.77 Å and 8 Pt at 2.77 Å [cuboctahedron]", "Pt2": "4 Fe at 2.70 Å and 8 Pt (4 at 2.76 and 4 at 2.77 Å) [cuboctahedron]", "Pt3": "8 Pt (4 at 2.76 and 4 at 2.77 Å) and 4 Fe at 2.77 Å [cuboctahedron]", "Pt4": "8 Pt at 2.77 Å, 2 Nb at 2.77 Å and 2 Fe at 2.83 Å [cuboctahedron]"}, "shortest_distances_of_other_pairs_Å": {"Fe–Fe": 3.73, "Nb–Nb": 3.92, "Nb–Fe": 4.0}, "lowest_mixture_of_other_formulas": [{"formula": "FePt3", "space_group": "Pm-3m", "share_of_atoms": 0.667, "formation_energy_eV_per_atom": -0.297, "structure_is_from": "the Materials Project"}, {"formula": "NbPt3", "space_group": "Pmmn", "share_of_atoms": 0.333, "formation_energy_eV_per_atom": -0.724, "structure_is_from": "the Materials Project"}], "energy_above_that_mixture_meV_per_atom": -7}, "structure": {"cell": {"a": 3.919, "c": 11.727}, "sites": [["Nb", "1a", 0, 0, 0], ["Fe", "2g", 0, 0, 0.3411], ["Pt", "1c", 0.5, 0.5, 0], ["Pt", "2e", 0, 0.5, 0.5], ["Pt", "2h", 0.5, 0.5, 0.3341], ["Pt", "4i", 0, 0.5, 0.1674]], "relaxed_in": "r²SCAN", "before_relaxation": {"source": "a guess, made by putting other elements into a known structure and scaling its cell", "space_group": "P4/mmm", "cell": {"a": 3.957, "c": 11.809}, "sites": [["Nb", "1a", 0, 0, 0], ["Fe", "2g", 0, 0, 0.3399], ["Pt", "1c", 0.5, 0.5, 0], ["Pt", "2e", 0, 0.5, 0.5], ["Pt", "2h", 0.5, 0.5, 0.336], ["Pt", "4i", 0, 0.5, 0.1729]]}}, "run_times": {"relaxation_and_ground_state": ["The learned potential PET-OMat, first guess at the structure, which DFT may not use (12 atoms): 8 s on 4 vCPUs (AMD EPYC).", "Our DFT code, r²SCAN single point, 8 runs (12 atoms): from 6 s (243 k-points, light settings) to 45 s (243 k-points, spin-polarised, light settings) on 4 vCPUs, summing to 3.0 min.", "Our DFT code, r²SCAN single point, 13 runs (spin-polarised): from 9 s (24 atoms, 100 k-points, light settings) to 55 s (24 atoms, 128 k-points, light settings) on 16 vCPUs, summing to 5.0 min.", "Our DFT code, r²SCAN relaxation, 2 runs (spin-polarised): 14 s (12 atoms, 196 k-points, 4 steps) and 37 s (24 atoms, 112 k-points, 5 steps) on 16 vCPUs (AMD EPYC).", "Our DFT code, r²SCAN single point with band energies (24 atoms, 320 k-points, bands at 113 k-points, spin-polarised): 77 s on 16 vCPUs (AMD EPYC).", "Our DFT code, r²SCAN single point with density of states (24 atoms, 60 k-points, 480-point k-mesh for the density of states, spin-polarised): 28 s on 16 vCPUs (AMD EPYC).", "Our DFT code, r²SCAN+SOC single point with density of states (24 atoms, 60 k-points, 480-point k-mesh for the density of states): 2.1 min on 16 vCPUs (AMD EPYC).", "Together these used 2.8 vCPU-hours."]}}